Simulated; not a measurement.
{"formula": "ZrSnTe4", "space_group": "Cmc2_1", "property": "one free layer's structure and bands, and the energy to peel it off the crystal", "method": {"name": "r²SCAN+rVV10, with HSE06 for the gap that is marked so", "program": "dft", "known_error": "In our tests its exfoliation energies lay within the wide scatter of measurements for three crystals and 35% under the one measurement for a fourth, the gaps of 11 monolayers were on average a fifth narrower than tunnelling spectra give on a substrate (which itself narrows them), and the ionisation energies of three dichalcogenides were within 0.15 eV of the usual values on a substrate, so that with the narrow gaps their affinities came out 0.4 to 0.6 eV too large, while wide-gap BN's ionisation energy was 1.5 eV too small. Those tests were all without HSE06."}, "notes": ["X lies along the layer's a, and Y along its b.", "The layer's other figures leave out spin–orbit coupling.", "The shortest contact between the crystal's layers is Te–Te.", "The layer was relaxed with about 14 Å of vacuum between its images, keeping its symmetry, and wasn't tested for distortions or unstable vibrations. Its cell is converged to about 0.3% by its stress, with any steps made between relaxations in fixed cells.", "The space group and the ground state are the bulk crystal's, as are the sizes of the errors in the later notes, though their warnings about the method hold for the layer too."], "caution": "Some of these results are doubtful; see the notes after them.", "values": {"exfoliation_energy_meV_per_Å2": 21.3, "exfoliation_energy_meV_per_atom": 83, "layer_band_gap_eV": 0.91, "layer_gap_is_direct": false, "layer_least_direct_gap_eV": 1.03, "layer_valence_top_at": "a point 0.1 of the way from Γ to X", "layer_conduction_bottom_at": "Y", "layer_band_gap_hse06_eV": 1.21, "layer_band_gap_with_spin_orbit_eV": 0.76, "layer_ionisation_energy_eV": 4.9, "layer_electron_affinity_eV": 3.99, "layer_magnetic_order": "none", "layer_thickness_between_outermost_nuclei_Å": 7.58, "layer_strain_when_freed_percent": {"least": -0.3, "greatest": -0.2}, "layer_spacing_in_the_crystal_Å": 8.22, "shortest_contact_between_layers_Å": 3.87}, "structure": {"free_layer": {"layer_group_in_its_standard_setting": "pm2_1n", "cell": {"a": 4.063, "b": 11.437, "gamma": 90.0}, "columns": ["element", "x", "y", "height_Å"], "atoms": [["Zr", 0.5, 0.5144, -1.646], ["Zr", 0.0, 0.0144, 1.646], ["Sn", 0.0, 0.2033, -0.445], ["Sn", 0.5, 0.7033, 0.445], ["Te", 0.0, 0.4863, -3.791], ["Te", 0.0, 0.6959, -2.486], ["Te", 0.5, 0.2477, -2.349], ["Te", 0.5, 0.9431, -0.387], ["Te", 0.0, 0.4431, 0.387], ["Te", 0.0, 0.7477, 2.349], ["Te", 0.5, 0.1959, 2.486], ["Te", 0.5, 0.9863, 3.791]], "relaxed_in": "r²SCAN+rVV10"}, "bulk_crystal": {"cell": {"a": 4.075, "b": 16.439, "c": 11.46}, "sites": [["Zr", "4a", 0, 0.1497, 0], ["Sn", "4a", 0, 0.2754, 0.1899], ["Te", "4a", 0, 0.1099, 0.7364], ["Te", "4a", 0, 0.2256, 0.4306], ["Te", "4a", 0, 0.4, 0.6811], ["Te", "4a", 0, 0.4821, 0.4737]], "relaxed_in": "r²SCAN+rVV10", "starting_structure": "a calculated one, made by putting other elements into a structure from the Materials Project or the Crystallography Open Database and relaxing it with the learned potential PET-OMat"}}, "ground_state": {"method": "r²SCAN+rVV10", "program": "dft", "energy_above_hull_meV_per_atom": 5, "magnetic_order": "none"}, "notes_on_the_results": {"notes": ["Where the edges lie is less sure than the gap, since other valleys may come close.", "In HSE06, by the DFT code, at the same positions and without spin–orbit coupling, the layer's gap is 1.21 eV, indirect by 0.12 eV. The crystal's gap in HSE06 is 0.62 eV.", "In the DFT code's r²SCAN+rVV10, the layer's gap is 0.76 eV with spin–orbit coupling and 0.91 eV without.", "The remaining notes are on the crystal's structure and ground state.", "In r²SCAN+rVV10, a gap as narrow as this crystal's is often half the real one, or less."]}, "run_times": {"this_property": ["r²SCAN+rVV10 single point, 10 runs (12 atoms): from 26 s to 72 s (both of those: 120 k-points) on 4 vCPUs, summing to 7.1 min.", "r²SCAN+rVV10 relaxation in a fixed cell, 4 runs (12 atoms, 24 k-points, cell with vacuum): from 36 s (7 steps) to 86 s (6 steps) on 4 vCPUs, summing to 3.9 min.", "r²SCAN+rVV10 single point with band energies, 7 runs (12 atoms, 24 k-points, cell with vacuum): from 21 s (bands at 7 k-points) to 42 s (bands at 28 k-points) on 16 vCPUs (AMD EPYC), summing to 4.0 min.", "r²SCAN+rVV10 single point with band energies, 3 runs (12 atoms, 24 k-points, cell with vacuum): from 46 s (bands at 4 k-points) to 56 s (bands at 5 k-points) on 4 vCPUs (AMD EPYC), summing to 2.5 min.", "HSE06 single point with band energies, 2 runs (12 atoms): 58 s (60 k-points, bands at 2 k-points) and 3.1 min (6 k-points, bands at 4 k-points, cell with vacuum) on 32 vCPUs (AMD EPYC).", "r²SCAN+rVV10+SOC single point with band energies, 2 runs (12 atoms, 12 k-points, cell with vacuum): 66 s (with a search for the band edges over many further k-points) and 1.7 min (bands at 15 k-points) on 16 vCPUs (AMD EPYC).", "Together these used 4.9 vCPU-hours."]}}